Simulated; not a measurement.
{"material": "amorphous SiO₂/largely crystalline HfO₂ with an oxide layer of 75% Yb and 25% In", "family": "dipole layers between amorphous silica and largely crystalline hafnia", "design": {"dopant": "Yb", "codopant": "In", "share": 25}, "added_cations_1e14_per_cm2": {"In": 1.81, "Yb": 5.44}, "method": "Learned potentials made this structure. NEP89 quenched the two films, and PET-MAD relaxed them, and then, with every mass set to 25 u, melted the middle of the stack at 5000 K, held it at 3200 K for 4.5 ps, cooled it to 1400 K in 9 ps and then to 100 K, and relaxed it. r²SCAN in VASP at 420 eV (PAW, Γ point, dipole correction) then relaxed it for up to 12 steps, towards 0.12 eV/Å. Atoms tagged 0 stayed where the potentials put them, and those tagged 2 moved as one body. A threshold shift is the vacuum step of a blank, which is the same stack with a layer of HfO₂, less this stack's. The learned potential is poor for open 4f shells, so it melted Lu in place of Yb, and only the DFT relaxation tells the two apart. There Yb is trivalent, with its 4f electrons held in the core, so their levels are left out of the gap. Our DFT code has no PAW file of Eu, Gd or Yb with 4f in the core, so VASP calculated these cells. The undoped ones are our DFT code's.", "check_against_measurements": "This method missed its check: for six elements, differences between mean shifts were 0.32 V off, where 0.25 was allowed and predicting no change gives 0.44. That supports a large change's direction, and not its size. The other quantities are unchecked. No measured shift was compared for In. No measured shift was compared for Yb.", "limits": "There is no silicon channel, gate metal or fixed charge, and the layer was put at the interface by hand. The potentials have no explicit long-range electrostatics. PET-MAD's energies favour large dipoles more than r²SCAN's do, so it probably exaggerates differences between layers. The slab's free faces can set its gap. The melt's height is fixed by an assumed volume for each oxide, which the added thickness mostly repeats.", "note": "This is one small glass. Its step scatters from glass to glass by 0.6 to 1.2 V, depending on the layer, so only the mean of many is a prediction. A state's shares are of its weight inside VASP's PAW spheres, and another division would give other shares.", "zero_of_the_shifts": "The blank only adds HfO₂ to HfO₂, which should shift nothing, yet its vacuum step lies 0.26 ± 0.05 V from that of the stack with no layer, for an unknown cause. So the zero of these shifts is unsure by about that much, and those from the blank were mostly more negative than the measured ones. This layer's mean shift is negative from the blank and positive from the stack with no layer, so the calculation doesn't show which way it moves a threshold.", "threshold_shift_of_all_cells_V": {"mean": -0.165, "standard_error": 0.072, "cells": 125, "mean_from_the_stack_with_no_layer": 0.103}, "r2SCAN": {"vacuum_step_hafnia_less_silica_eV": -1.656, "slab_gap_eV": 3.65, "highest_filled_state_shares": {"Si": 0.02, "O": 0.94, "Hf": 0.0, "Yb": 0.04, "In": 0.0}, "lowest_empty_state_shares": {"Si": 0.02, "O": 0.35, "Hf": 0.18, "Yb": 0.03, "In": 0.42}, "threshold_shift_V": -0.139, "largest_force_left_eV_per_angstrom": 0.188, "dopants": {"In": {"effective_coordination_number": 4.55, "oxygen_bond_angstrom": 2.121, "share_of_its_oxygens_on_Si": 0.25, "share_of_its_oxygens_on_Hf": 0.62}, "Yb": {"effective_coordination_number": 5.26, "oxygen_bond_angstrom": 2.186, "share_of_its_oxygens_on_Si": 0.48, "share_of_its_oxygens_on_Hf": 0.6}}, "Si_O_Si_bridges": 39, "oxygens_on_one_Si": 18, "O_O_bonds": 0}, "structure_from_the_learned_potentials": {"cell_angstrom": [10.5, 10.5, 29.0], "elements": "Si O O Si O O Si O O O O O O O O O O O Si Si O Si O O O O Si Si O O Si O O Si Si O Si O Si Si O O O O Si Si O O O O O O O Si Si O O O Si Si Si O O Si O O O Si O O O Si O O O O Hf O O O O Hf O O O O Hf O O O O O O Hf O Hf O O Hf O O O O Hf Hf Hf Hf Hf O Hf Hf Hf Hf O Hf Hf Hf O Hf O O O O Hf O Hf O O O O O O O O O O Hf O O Hf O Hf O O Yb O O O O Yb In O Yb Yb O In O O Yb O O O O Yb", "tags": "00100110100011011001000010011011101100100111100001101101110010010111010111121121111211222212122221221222112121112122112211122111221212221122211211111111111111111111", "positions_angstrom": [[9.808, 4.388, 6.104], [6.827, 3.411, 7.898], [1.273, 5.415, 12.706], [0.954, 9.727, 6.552], [6.502, 7.398, 5.556], [5.112, 6.773, 9.836], [2.919, 4.443, 9.23], [2.878, 5.903, 8.46], [10.09, 7.39, 15.503], [0.759, 0.532, 5.566], [5.803, 4.938, 6.108], [9.678, 7.114, 7.56], [9.218, 4.549, 12.872], [5.932, 2.782, 12.898], [9.866, 4.404, 7.719], [3.285, 8.407, 9.464], [7.824, 1.57, 11.726], [4.779, 7.23, 7.393], [6.358, 0.833, 6.54], [7.134, 9.367, 15.053], [8.28, 4.0, 5.71], [10.03, 7.358, 5.997], [0.396, 3.266, 5.612], [7.738, 0.859, 7.439], [6.553, 4.747, 10.15], [0.888, 8.255, 5.871], [6.811, 3.658, 6.302], [10.088, 8.919, 14.955], [2.318, 0.9, 12.321], [4.859, 0.7, 7.256], [10.411, 3.933, 9.188], [3.355, 8.647, 12.906], [5.109, 0.582, 11.87], [3.263, 0.778, 7.69], [5.868, 3.596, 9.194], [3.074, 4.579, 10.863], [3.914, 7.117, 8.736], [10.159, 9.804, 7.574], [6.194, 1.78, 11.616], [6.037, 6.415, 6.751], [4.265, 3.652, 8.717], [0.827, 3.111, 11.984], [5.946, 2.271, 10.109], [1.514, 3.673, 8.973], [2.763, 4.747, 12.432], [0.844, 1.93, 6.417], [7.196, 6.24, 7.91], [6.655, 10.052, 5.559], [10.175, 5.834, 5.43], [10.274, 0.819, 11.734], [10.354, 5.035, 10.424], [2.39, 1.992, 6.98], [0.802, 9.168, 13.864], [0.886, 1.604, 12.603], [7.415, 8.677, 5.953], [7.169, 8.21, 16.187], [9.519, 2.751, 9.929], [3.2, 0.88, 9.283], [9.21, 0.554, 8.086], [8.287, 7.394, 8.328], [9.133, 1.406, 10.766], [6.299, 2.237, 5.695], [8.869, 8.301, 5.309], [2.418, 9.123, 14.175], [10.222, 1.77, 7.616], [7.931, 7.228, 9.934], [0.648, 5.25, 17.826], [6.554, 6.368, 10.432], [7.6, 8.695, 7.595], [8.917, 0.283, 9.638], [2.43, 9.941, 7.22], [0.036, 4.558, 11.986], [9.887, 2.569, 19.774], [9.735, 7.678, 19.312], [6.316, 5.178, 20.06], [6.369, 8.974, 23.68], [4.523, 1.35, 19.539], [1.578, 7.834, 18.176], [2.871, 8.977, 23.682], [6.422, 4.196, 15.622], [4.41, 8.454, 17.516], [1.274, 1.576, 19.48], [9.827, 5.196, 20.016], [4.616, 6.571, 21.677], [4.561, 2.548, 15.499], [0.413, 2.316, 17.521], [4.614, 2.573, 23.254], [9.867, 6.535, 23.639], [1.118, 9.296, 21.869], [2.868, 3.722, 23.691], [8.176, 5.29, 17.906], [6.365, 1.28, 23.625], [8.011, 2.002, 15.205], [2.868, 10.411, 22.148], [1.11, 1.325, 21.669], [6.37, 10.412, 22.152], [4.614, 1.321, 21.668], [2.572, 8.2, 15.492], [9.869, 10.415, 22.155], [9.869, 8.979, 23.686], [9.718, 3.905, 15.835], [4.619, 9.294, 21.863], [8.118, 1.324, 21.672], [4.619, 7.827, 23.258], [10.325, 9.324, 18.264], [8.354, 1.145, 19.498], [1.115, 2.573, 23.259], [9.644, 3.88, 18.208], [6.362, 3.722, 23.681], [0.981, 6.393, 19.469], [6.267, 2.158, 16.585], [4.537, 4.536, 19.309], [8.12, 7.828, 23.259], [3.027, 2.788, 19.444], [6.366, 5.162, 22.158], [2.866, 5.163, 22.164], [9.915, 1.794, 15.829], [6.77, 7.497, 18.66], [1.118, 7.829, 23.264], [9.866, 1.283, 23.629], [1.421, 0.072, 18.129], [6.404, 0.355, 19.896], [2.914, 0.255, 20.064], [9.868, 5.165, 22.165], [8.121, 6.573, 21.676], [4.27, 4.564, 14.961], [10.097, 0.045, 19.975], [8.431, 10.107, 18.187], [8.118, 4.047, 21.871], [8.122, 9.296, 21.866], [2.564, 5.29, 15.742], [2.868, 6.534, 23.635], [3.015, 0.03, 14.817], [2.864, 1.28, 23.619], [1.117, 4.049, 21.876], [6.371, 6.532, 23.629], [5.068, 7.433, 13.279], [2.795, 5.481, 19.93], [4.613, 4.044, 21.866], [8.116, 2.576, 23.258], [9.865, 3.724, 23.691], [8.05, 6.422, 19.587], [8.069, 2.35, 17.858], [1.114, 6.576, 21.681], [7.683, 3.609, 13.941], [6.409, 6.692, 12.029], [6.557, 0.14, 15.951], [3.133, 3.493, 13.45], [4.755, 0.625, 17.673], [3.083, 9.968, 16.935], [0.476, 5.55, 15.688], [3.864, 5.72, 13.122], [3.395, 10.062, 10.787], [6.302, 9.405, 17.897], [10.304, 10.0, 16.204], [3.169, 6.899, 17.031], [8.636, 9.417, 14.376], [5.499, 2.926, 18.506], [4.017, 1.513, 13.61], [4.621, 5.426, 17.544], [0.453, 1.69, 14.178], [5.242, 6.438, 15.016], [6.053, 9.033, 13.911], [6.572, 6.244, 16.782]]}, "structure_after_r2SCAN": {"cell_angstrom": [10.5, 10.5, 29.0], "elements": "Si O O Si O O Si O O O O O O O O O O O Si Si O Si O O O O Si Si O O Si O O Si Si O Si O Si Si O O O O Si Si O O O O O O O Si Si O O O Si Si Si O O Si O O O Si O O O Si O O O O Hf O O O O Hf O O O O Hf O O O O O O Hf O Hf O O Hf O O O O Hf Hf Hf Hf Hf O Hf Hf Hf Hf O Hf Hf Hf O Hf O O O O Hf O Hf O O O O O O O O O O Hf O O Hf O Hf O O Yb O O O O Yb In O Yb Yb O In O O Yb O O O O Yb", "tags": "00100110100011011001000010011011101100100111100001101101110010010111010111121121111211222212122221221222112121112122112211122111221212221122211211111111111111111111", "positions_angstrom": [[9.808, 4.388, 6.104], [6.827, 3.411, 7.898], [1.447, 5.39, 12.774], [0.954, 9.727, 6.552], [6.502, 7.398, 5.556], [5.132, 6.801, 9.847], [2.925, 4.44, 9.204], [2.878, 5.903, 8.46], [10.388, 7.309, 15.207], [0.759, 0.532, 5.566], [5.803, 4.938, 6.108], [9.678, 7.114, 7.56], [9.406, 4.64, 12.792], [5.942, 2.854, 12.763], [9.866, 4.404, 7.719], [3.281, 8.418, 9.406], [7.913, 1.736, 11.722], [4.779, 7.23, 7.393], [6.358, 0.833, 6.54], [7.458, 9.298, 14.764], [8.28, 4.0, 5.71], [10.03, 7.358, 5.997], [0.396, 3.266, 5.612], [7.738, 0.859, 7.439], [6.545, 4.721, 10.128], [0.888, 8.255, 5.871], [6.811, 3.658, 6.302], [10.351, 8.836, 14.666], [2.479, 0.9, 12.169], [4.859, 0.7, 7.256], [10.47, 3.975, 9.164], [3.598, 8.633, 12.681], [5.27, 0.55, 11.843], [3.263, 0.778, 7.69], [5.862, 3.577, 9.173], [3.092, 4.599, 10.821], [3.914, 7.117, 8.736], [10.159, 9.804, 7.574], [6.259, 1.802, 11.547], [6.037, 6.415, 6.751], [4.265, 3.652, 8.717], [0.979, 3.142, 11.886], [5.996, 2.221, 10.03], [1.546, 3.651, 8.915], [2.939, 4.706, 12.409], [0.844, 1.93, 6.417], [7.196, 6.24, 7.91], [6.655, 10.052, 5.559], [10.175, 5.834, 5.43], [10.366, 0.877, 11.681], [10.521, 5.104, 10.379], [2.39, 1.992, 6.98], [1.084, 9.09, 13.604], [1.066, 1.619, 12.474], [7.415, 8.677, 5.953], [7.549, 8.133, 15.889], [9.573, 2.828, 9.935], [3.217, 0.898, 9.277], [9.21, 0.554, 8.086], [8.287, 7.394, 8.328], [9.21, 1.473, 10.746], [6.299, 2.237, 5.695], [8.869, 8.301, 5.309], [2.669, 9.029, 13.979], [10.222, 1.77, 7.616], [7.963, 7.212, 9.92], [1.089, 5.278, 17.494], [6.588, 6.342, 10.392], [7.6, 8.695, 7.595], [8.914, 0.341, 9.648], [2.43, 9.941, 7.22], [0.224, 4.602, 11.925], [10.299, 2.531, 19.457], [10.18, 7.604, 18.962], [6.754, 5.091, 19.707], [6.816, 8.919, 23.309], [4.952, 1.24, 19.191], [2.091, 7.852, 17.913], [3.318, 8.922, 23.311], [6.773, 4.1, 15.364], [4.896, 8.236, 17.176], [1.682, 1.52, 19.121], [10.298, 5.154, 19.678], [5.063, 6.517, 21.306], [4.9, 2.442, 15.333], [0.885, 2.291, 17.266], [5.061, 2.519, 22.883], [10.314, 6.48, 23.268], [1.565, 9.241, 21.498], [3.314, 3.667, 23.32], [8.6, 5.208, 17.588], [6.812, 1.226, 23.254], [8.337, 1.984, 14.873], [3.315, 10.356, 21.777], [1.557, 1.271, 21.298], [6.817, 10.357, 21.781], [5.06, 1.266, 21.297], [2.93, 7.989, 15.183], [10.316, 10.361, 21.784], [10.316, 8.924, 23.315], [10.152, 3.844, 15.654], [5.066, 9.239, 21.492], [8.565, 1.27, 21.301], [5.066, 7.773, 22.887], [10.674, 9.271, 17.94], [8.782, 1.114, 19.162], [1.562, 2.519, 22.888], [10.13, 3.885, 17.896], [6.809, 3.668, 23.31], [1.436, 6.38, 19.131], [6.684, 2.105, 16.276], [4.967, 4.397, 19.003], [8.567, 7.773, 22.888], [3.49, 2.71, 19.105], [6.813, 5.107, 21.786], [3.313, 5.108, 21.793], [10.191, 1.788, 15.671], [7.237, 7.433, 18.362], [1.565, 7.775, 22.892], [10.313, 1.228, 23.258], [1.751, 0.008, 17.806], [6.835, 0.278, 19.564], [3.333, 0.177, 19.697], [10.315, 5.11, 21.794], [8.568, 6.519, 21.305], [4.629, 4.442, 14.786], [10.497, 0.01, 19.641], [8.815, 10.052, 17.907], [8.565, 3.993, 21.5], [8.569, 9.242, 21.495], [2.923, 5.148, 15.515], [3.315, 6.48, 23.264], [3.239, -0.1, 14.698], [3.311, 1.226, 23.248], [1.564, 3.994, 21.506], [6.818, 6.477, 23.258], [5.24, 7.388, 13.195], [3.248, 5.412, 19.571], [5.06, 3.99, 21.495], [8.563, 2.521, 22.887], [10.312, 3.67, 23.32], [8.506, 6.34, 19.246], [8.593, 2.25, 17.451], [1.561, 6.522, 21.31], [7.872, 3.516, 13.598], [6.556, 6.608, 11.99], [6.975, 0.086, 15.694], [3.293, 3.429, 13.374], [5.101, 0.428, 17.396], [3.436, 9.714, 16.789], [0.86, 5.5, 15.277], [4.09, 5.662, 13.003], [3.543, 10.032, 10.732], [6.712, 9.322, 17.614], [10.571, 9.9, 15.921], [3.579, 6.718, 16.768], [8.926, 9.332, 14.026], [5.992, 2.782, 18.212], [4.14, 1.455, 13.548], [5.031, 5.211, 17.216], [0.754, 1.656, 14.056], [5.545, 6.342, 14.848], [6.285, 8.98, 13.714], [6.95, 6.184, 16.52]]}, "run_times": ["melt and quench of 2 cells with the learned potential PET-MAD, 64 runs (164 atoms): 4,088 to 6,541 s each on 4 vCPUs (AMD EPYC).", "r²SCAN relaxation in VASP, 127 runs (164 atoms): 902 to 9,894 s each on 16 vCPUs (AMD EPYC, Intel Xeon).", "HSE06 single point in VASP, 4 runs (164 atoms): 1,234 to 2,274 s each on 16 vCPUs (AMD EPYC).", "r²SCAN relaxation in VASP, with no result as it passed its time limit: 24,004 s on 16 vCPUs (AMD EPYC)."]}